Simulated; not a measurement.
{"material": "amorphous SiO₂/largely crystalline HfO₂ with an oxide layer of 50% Be and 50% C, at 3.6×10¹⁴ cations/cm²", "family": "thinner and thicker dipole layers between amorphous silica and largely crystalline hafnia", "design": {"dopant": "Be", "codopant": "C", "share": 50, "cations": 4}, "added_cations_1e14_per_cm2": {"Be": 1.81, "C": 1.81}, "method": "Learned potentials made this structure. NEP89 quenched the two films, and PET-MAD relaxed them, and then, with every mass set to 25 u, melted the middle of the stack at 5000 K, held it at 3200 K for 4.5 ps, cooled it to 1400 K in 9 ps and then to 100 K, and relaxed it. r²SCAN at 500 eV (PAW, Γ point, dipole correction) then relaxed it for up to 12 steps, towards 0.12 eV/Å. Atoms tagged 0 stayed where the potentials put them, and those tagged 2 moved as one body. The undoped stacks' and crystalline oxides' values were calculated beforehand in the DFT code, with the same PAW files. A threshold shift is the vacuum step of a blank, which is the same stack with a layer of HfO₂, less this stack's. In trials with C alone, at eight cations a cell, no chain of bonds joined the silica to the hafnia in 12 of 16 cells. The shift of such a cell is that of two separate faces with the oxide between them, and not of a bonded gate stack. About half of the carbon was free CO₂. The blank's layer has as many cations as this one. What HSE06 adds to the blank is taken from a blank with eight. No cell was tested for whether bonds still join the silica to the hafnia.", "check_against_measurements": "At this dose the method failed its check. With La, Al and Y, mean shifts from the blank were 0.165 V off, where predicting no shift gives 0.166, though the three came out in the measured order. From the stack with no layer, which wasn't the check's zero, they were 0.05 V off. The measured values were interpolated or scaled from other doses, and the other elements and quantities are unchecked at this one. No measured shift was compared for Be. No measured shift was compared for C.", "limits": "There is no silicon channel, gate metal or fixed charge, and the layer was put at the interface by hand. The potentials have no explicit long-range electrostatics. PET-MAD's energies favour large dipoles more than r²SCAN's do, so it probably exaggerates differences between layers. The slab's free faces can set its gap. The melt's height is fixed by an assumed volume for each oxide, which the added thickness mostly repeats.", "note": "This is one small glass. Its step scatters from glass to glass by 0.6 to 1.2 V, depending on the layer, so only the mean of many is a prediction. A state's shares are as the DFT code divides it among the atoms, and another division would give other shares.", "zero_of_the_shifts": "The blank only adds HfO₂ to HfO₂, which should shift nothing, yet its vacuum step lies 0.21 ± 0.05 V from that of the stack with no layer, for an unknown cause. So the zero of these shifts is unsure by about that much, and those from the blank were mostly more negative than the measured ones. This layer's mean shift is negative from the blank and positive from the stack with no layer, so the calculation doesn't show which way it moves a threshold.", "threshold_shift_of_all_cells_V": {"mean": -0.078, "standard_error": 0.097, "cells": 120, "mean_from_the_stack_with_no_layer": 0.145}, "r2SCAN": {"vacuum_step_hafnia_less_silica_eV": -1.324, "slab_gap_eV": 4.07, "highest_filled_state_shares": {"Si": 0.0, "O": 0.94, "Hf": 0.03, "C": 0.03, "Be": 0.0}, "lowest_empty_state_shares": {"Si": 0.0, "O": 0.39, "Hf": 0.6, "C": 0.0, "Be": 0.0}, "threshold_shift_V": 0.143, "largest_force_left_eV_per_angstrom": 0.101, "dopants": {"Be": {"effective_coordination_number": 3.0, "oxygen_bond_angstrom": 1.56, "share_of_its_oxygens_on_Si": 0.0, "share_of_its_oxygens_on_Hf": 1.0}, "C": {"effective_coordination_number": 2.73, "oxygen_bond_angstrom": 1.272, "share_of_its_oxygens_on_Si": 0.0, "share_of_its_oxygens_on_Hf": 0.83}}, "Si_O_Si_bridges": 44, "oxygens_on_one_Si": 7, "O_O_bonds": 0}, "structure_from_the_learned_potentials": {"cell_angstrom": [10.5, 10.5, 28.0], "elements": "Si O O O O O O O O O Si Si O Si O O O O O Si O O Si Si Si O O Si O O O O O Si Si Si Si O O O Si O Si O O Si O Si O O O O O O O Si Si O O Si O Si Si O O Si O O O O O Si Hf Hf O Hf Hf O O O Hf O Hf O O O O O O O O O O O Hf Hf O O O O O O O O O O O Hf O O O Hf O Hf Hf O Hf O O Hf O Hf Hf O O Hf O O Hf O O Hf Hf O Hf O O O Hf O Hf O O Hf C Be O O O O O Be C O", "tags": "0100100000001111101000011001101000111101010101101010101100100110000111101112121222122222222111221122211212211212121112121222111221112121111212211111111111", "positions_angstrom": [[1.001, 0.464, 6.314], [0.829, 9.524, 10.078], [0.733, 9.462, 5.687], [10.414, 1.648, 5.972], [2.666, 9.567, 12.044], [9.079, 9.995, 8.651], [3.467, 5.588, 7.526], [7.79, 6.24, 5.326], [2.524, 7.428, 5.701], [0.857, 7.606, 7.639], [3.625, 1.691, 6.777], [9.263, 5.832, 5.908], [9.545, 2.852, 11.978], [3.754, 8.583, 12.774], [7.489, 2.477, 10.337], [8.257, 6.432, 14.277], [6.982, 7.004, 12.015], [1.061, 4.887, 7.875], [0.369, 0.403, 12.202], [0.24, 6.236, 8.268], [2.949, 3.075, 7.264], [9.174, 3.035, 8.005], [0.988, 7.881, 6.036], [7.965, 6.011, 12.745], [2.31, 4.081, 11.263], [4.939, 6.402, 5.378], [7.831, 2.153, 5.948], [0.167, 1.831, 11.424], [0.069, 6.624, 9.795], [4.55, 7.909, 7.458], [4.824, 2.139, 16.936], [6.599, 3.22, 8.005], [0.977, 0.293, 7.92], [2.572, 4.368, 8.138], [8.221, 3.563, 11.35], [0.01, 0.041, 9.153], [0.246, 6.584, 11.37], [7.358, 9.084, 10.507], [10.41, 6.859, 5.316], [5.25, 8.765, 12.226], [3.802, 6.824, 6.493], [8.459, 4.561, 9.991], [9.294, 2.764, 6.382], [7.505, 4.468, 12.476], [5.089, 1.95, 6.11], [6.19, 8.068, 11.086], [2.842, 4.2, 9.724], [7.906, 3.385, 8.983], [4.883, 10.442, 17.203], [3.947, 0.714, 8.011], [3.589, 8.964, 14.371], [9.305, 6.053, 7.533], [10.256, 1.431, 9.917], [6.349, 5.993, 7.488], [1.533, 2.672, 11.359], [2.145, 8.816, 15.096], [7.565, 9.588, 8.982], [6.233, 4.165, 5.551], [0.536, 8.031, 12.071], [6.339, 5.727, 5.881], [6.504, 0.295, 8.756], [4.947, 10.471, 8.967], [1.112, 9.523, 11.67], [2.498, 0.951, 5.866], [7.126, 8.416, 7.963], [6.422, 2.822, 6.418], [9.533, 4.225, 5.656], [9.466, 6.056, 12.13], [5.72, 7.148, 9.791], [1.37, 5.424, 11.631], [4.512, 9.4, 9.94], [5.906, 7.376, 8.193], [1.749, 2.607, 18.475], [8.844, 1.698, 18.679], [9.719, 8.397, 16.292], [8.867, 7.004, 22.255], [5.305, 8.872, 18.452], [1.863, 8.259, 20.671], [3.191, 1.154, 18.055], [1.866, 0.284, 20.866], [3.616, 9.671, 21.155], [5.365, 8.259, 20.673], [2.537, 5.617, 13.712], [0.119, 5.855, 22.679], [3.615, 3.048, 22.626], [8.866, 5.532, 20.869], [0.116, 8.294, 22.628], [5.364, 3.008, 20.67], [7.112, 3.047, 22.625], [7.115, 8.297, 22.63], [3.617, 0.608, 22.679], [1.069, 9.929, 14.663], [3.504, 9.286, 19.124], [2.292, 6.47, 18.274], [3.616, 4.42, 21.155], [0.116, 9.669, 21.157], [3.641, 3.947, 18.919], [9.783, 5.4, 16.508], [0.116, 3.046, 22.624], [7.115, 0.607, 22.684], [1.866, 3.009, 20.67], [7.168, 9.298, 18.996], [9.065, 3.27, 17.437], [3.616, 5.857, 22.682], [10.295, 6.893, 18.688], [8.865, 8.259, 20.673], [5.368, 0.283, 20.865], [10.155, 0.197, 15.799], [3.621, 5.492, 15.297], [5.365, 5.534, 20.866], [1.468, 7.351, 14.704], [7.115, 9.67, 21.159], [0.655, 4.901, 14.438], [1.867, 7.004, 22.253], [5.653, 3.216, 18.551], [1.872, 4.005, 16.926], [8.962, 8.534, 18.246], [8.865, 0.283, 20.87], [3.338, 7.045, 12.627], [5.366, 1.754, 22.253], [5.006, 7.162, 17.58], [8.866, 1.755, 22.255], [5.365, 7.004, 22.255], [7.114, 5.858, 22.679], [0.761, 1.743, 16.648], [1.796, 8.419, 18.523], [6.867, 1.707, 18.81], [0.116, 0.607, 22.68], [1.867, 1.756, 22.253], [0.333, 4.481, 19.056], [0.242, 1.671, 19.24], [3.586, 5.297, 17.205], [7.114, 4.42, 21.154], [9.566, 2.053, 14.808], [0.117, 4.42, 21.154], [5.596, 4.809, 17.24], [7.224, 4.408, 19.114], [7.701, 6.769, 17.832], [10.017, 6.746, 15.111], [1.868, 5.534, 20.863], [8.944, 5.189, 18.351], [3.612, 8.298, 22.625], [8.865, 3.009, 20.671], [0.104, 3.565, 15.893], [4.291, 1.067, 17.384], [0.983, 5.877, 18.841], [7.531, 2.014, 13.742], [2.261, 8.918, 16.701], [8.532, 0.153, 14.55], [8.967, 0.076, 17.489], [0.156, 9.421, 19.027], [6.249, 6.21, 17.511], [8.416, 1.428, 14.285], [3.291, 4.178, 12.512]]}, "structure_after_r2SCAN": {"cell_angstrom": [10.5, 10.5, 28.0], "elements": "Si O O O O O O O O O Si Si O Si O O O O O Si O O Si Si Si O O Si O O O O O Si Si Si Si O O O Si O Si O O Si O Si O O O O O O O Si Si O O Si O Si Si O O Si O O O O O Si Hf Hf O Hf Hf O O O Hf O Hf O O O O O O O O O O O Hf Hf O O O O O O O O O O O Hf O O O Hf O Hf Hf O Hf O O Hf O Hf Hf O O Hf O O Hf O O Hf Hf O Hf O O O Hf O Hf O O Hf C Be O O O O O Be C O", "tags": "0100100000001111101000011001101000111101010101101010101100100110000111101112121222122222222111221122211212211212121112121222111221112121111212211111111111", "positions_angstrom": [[1.001, 0.464, 6.314], [0.859, 9.465, 10.087], [0.733, 9.462, 5.687], [10.414, 1.648, 5.972], [2.717, 9.372, 12.094], [9.079, 9.995, 8.651], [3.467, 5.588, 7.526], [7.79, 6.24, 5.326], [2.524, 7.428, 5.701], [0.857, 7.606, 7.639], [3.625, 1.691, 6.777], [9.263, 5.832, 5.908], [9.574, 2.763, 11.991], [3.829, 8.396, 12.799], [7.525, 2.429, 10.315], [8.377, 6.208, 14.346], [7.158, 6.931, 12.027], [1.061, 4.887, 7.875], [0.471, 0.319, 12.24], [0.24, 6.236, 8.268], [2.949, 3.075, 7.264], [9.174, 3.035, 8.005], [0.988, 7.881, 6.036], [8.066, 5.879, 12.791], [2.369, 3.995, 11.259], [4.939, 6.402, 5.378], [7.831, 2.153, 5.948], [0.216, 1.745, 11.457], [0.104, 6.541, 9.823], [4.55, 7.909, 7.458], [5.144, 1.654, 17.078], [6.599, 3.22, 8.005], [0.977, 0.293, 7.92], [2.572, 4.368, 8.138], [8.265, 3.486, 11.346], [0.032, -0.013, 9.163], [0.321, 6.479, 11.4], [7.39, 9.057, 10.508], [10.41, 6.859, 5.316], [5.314, 8.62, 12.226], [3.802, 6.824, 6.493], [8.473, 4.534, 10.015], [9.294, 2.764, 6.382], [7.538, 4.362, 12.492], [5.089, 1.95, 6.11], [6.309, 7.974, 11.117], [2.86, 4.149, 9.714], [7.906, 3.385, 8.983], [5.202, 9.957, 17.352], [3.947, 0.714, 8.011], [3.693, 8.72, 14.413], [9.305, 6.053, 7.533], [10.283, 1.357, 9.958], [6.349, 5.993, 7.488], [1.571, 2.601, 11.372], [2.288, 8.478, 15.179], [7.565, 9.588, 8.982], [6.233, 4.165, 5.551], [0.562, 7.94, 12.075], [6.339, 5.727, 5.881], [6.504, 0.295, 8.756], [4.941, 10.481, 8.979], [1.171, 9.42, 11.68], [2.498, 0.951, 5.866], [7.126, 8.416, 7.963], [6.422, 2.822, 6.418], [9.533, 4.225, 5.656], [9.589, 5.882, 12.212], [5.762, 7.136, 9.803], [1.464, 5.338, 11.666], [4.471, 9.453, 9.975], [5.906, 7.376, 8.193], [2.056, 2.162, 18.589], [9.177, 1.272, 18.872], [9.926, 7.943, 16.404], [9.209, 6.497, 22.399], [5.644, 8.379, 18.588], [2.206, 7.752, 20.815], [3.479, 0.668, 18.151], [2.209, -0.223, 21.01], [3.958, 9.164, 21.298], [5.708, 7.752, 20.817], [2.733, 5.377, 13.79], [0.462, 5.348, 22.823], [3.958, 2.541, 22.77], [9.209, 5.025, 21.013], [0.458, 7.787, 22.772], [5.707, 2.501, 20.813], [7.454, 2.54, 22.769], [7.458, 7.79, 22.774], [3.96, 0.101, 22.823], [1.215, 9.609, 14.796], [3.846, 8.792, 19.259], [2.617, 5.992, 18.402], [3.959, 3.912, 21.298], [0.458, 9.162, 21.301], [3.956, 3.457, 19.04], [9.96, 4.978, 16.575], [0.459, 2.539, 22.768], [7.458, 0.1, 22.828], [2.209, 2.502, 20.814], [7.501, 8.821, 19.148], [9.39, 2.828, 17.606], [3.959, 5.35, 22.826], [10.608, 6.408, 18.769], [9.208, 7.752, 20.817], [5.71, -0.224, 21.009], [10.335, -0.127, 15.939], [3.802, 5.217, 15.396], [5.707, 5.026, 21.01], [1.589, 7.045, 14.71], [7.458, 9.163, 21.303], [0.897, 4.558, 14.546], [2.21, 6.497, 22.397], [5.969, 2.737, 18.68], [2.172, 3.586, 17.028], [9.283, 8.082, 18.372], [9.208, -0.224, 21.014], [3.47, 6.84, 12.682], [5.709, 1.248, 22.397], [5.299, 6.683, 17.716], [9.208, 1.248, 22.398], [5.708, 6.498, 22.399], [7.457, 5.351, 22.823], [1.015, 1.353, 16.767], [2.137, 7.946, 18.648], [7.192, 1.243, 18.96], [0.459, 0.1, 22.824], [2.21, 1.249, 22.397], [0.665, 4.009, 19.182], [0.591, 1.186, 19.377], [3.891, 4.844, 17.288], [7.457, 3.913, 21.298], [9.795, 1.748, 14.929], [0.46, 3.913, 21.298], [5.903, 4.335, 17.347], [7.539, 3.936, 19.255], [7.974, 6.306, 17.987], [10.174, 6.344, 15.175], [2.211, 5.027, 21.007], [9.238, 4.741, 18.473], [3.954, 7.791, 22.769], [9.208, 2.502, 20.815], [0.382, 3.192, 16.008], [4.598, 0.579, 17.512], [1.289, 5.399, 18.898], [7.761, 1.784, 13.863], [2.461, 8.437, 16.784], [8.668, -0.11, 14.722], [9.294, -0.361, 17.677], [0.489, 8.919, 19.174], [6.545, 5.737, 17.63], [8.606, 1.158, 14.421], [3.408, 4.024, 12.469]]}, "run_times": ["melt and quench of 2 cells with the learned potential PET-MAD, 64 runs (154 atoms): 2,190 to 4,213 s each on 4 vCPUs (AMD EPYC, Intel Xeon).", "r²SCAN relaxation, 121 runs (154 atoms): 111 to 4,008 s each on 16 vCPUs (AMD EPYC, Intel Xeon).", "HSE06 single point, 4 runs (154 atoms): 328 to 388 s each on 16 vCPUs (AMD EPYC)."]}